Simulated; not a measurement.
{"formula": "AsP", "space_group": "P3m1", "property": "orbital make-up of the electronic states", "method": {"name": "r²SCAN+rVV10, with Löwdin's projections of the states", "program": "our DFT code", "known_error": "In our tests on 61 crystals, our DFT code and VASP agreed within 0.05 eV on a centre and 1 point on a share nine times in ten, but another choice of orbitals often changes a share by 10 to 60% of itself, and typically moves a centre by 0.1 eV, or by 0.3 for an early metal's d and 0.7 for a metal's p."}, "notes": ["Our DFT code projects the states on free atoms' orbitals, made orthogonal by Löwdin's method, and our own script averages over energy, so counts and shares are approximate.", "A shell's centre is the mean energy of the middle 80% of its filled states, over all its element's atoms, and its marks are the means around their 10% and 90% points. Its count includes its share of the bonds, so a formally empty shell has one too.", "Energies are from the Fermi level, and states are counted down to −17 eV. A shell may have gaps between its marks, so its centre is a mean and needn't be a level. Weight in a distant band can pull a mark far out, and the centre too.", "Densities of states are of both spins, and are converged to about 5%, except beside narrow peaks and in dips. Those at the Fermi level are averaged over about 0.1 eV, so beside a steep edge they take in its tail.", "The rest of the states lies in shells that aren't named, such as most elements' outer s, or in no orbital, as between the atoms."], "caution": "The crystal's structure or ground state is in some doubt; see the notes after the results.", "values": {"filled_shells": {"As 4s": {"electrons_per_atom": 1.8, "centre_eV": -11.3, "lower_mark_eV": -15.1, "upper_mark_eV": -4.4}, "As 4p": {"electrons_per_atom": 3.1, "centre_eV": -4.67, "lower_mark_eV": -10.9, "upper_mark_eV": -2.1}, "P 3p": {"electrons_per_atom": 3.3, "centre_eV": -4.34, "lower_mark_eV": -10.3, "upper_mark_eV": -2.0}}, "states_at_the_fermi_level_per_eV_per_atom": 0.071, "mean_states_per_eV_per_atom_in_ranges_from_the_fermi_level": {"−1.5 to 0 eV": 0.1, "−0.3 to 0 eV": 0.045, "0 to 0.3 eV": 0.1, "0 to 1.5 eV": 0.37}, "shares_at_the_fermi_level_percent": {"P 3p": 43, "As 4p": 37, "As 4s": 8, "the rest": 13}, "states_at_the_fermi_level_per_eV_per_atom_of_its_element": {"As 4s": 0.011, "As 4p": 0.052, "P 3p": 0.06}}, "structure": {"cell": {"a": 3.438, "c": 4.575}, "sites": [["As", "1a", 0, 0, 0], ["P", "1b", "1/3", "2/3", 0.2841]], "relaxed_in": "r²SCAN+rVV10", "starting_structure": "a calculated one from the Alexandria database"}, "ground_state": {"method": "r²SCAN+rVV10", "program": "our DFT code", "energy_above_hull_meV_per_atom": 66, "magnetic_order": "none"}, "notes_on_the_results": {"notes": ["Within 1.5 eV of the Fermi level the density of states, per eV and atom and averaged over about 0.1 eV, is highest (0.85) at the upper end of that range. Within 1.5 eV of the Fermi level it is lowest (0.043) at −0.05 eV.", "The remaining notes are on the crystal's structure and ground state.", "Another structure of this formula, one from the Materials Project in space group C2/m, lies 41 meV per atom below the crystal.", "The ground state's bands, in r²SCAN+rVV10, touch or overlap only slightly, and that functional can close a real gap."]}, "run_times": {"this_property": ["Our DFT code, r²SCAN+rVV10 single point with density of states (2 atoms, 1,152 k-points, 6,776-point k-mesh for the density of states): 31 s on 4 vCPUs (Intel Xeon)."]}}